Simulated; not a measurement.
{"formula": "Ca4AuInN2", "space_group": "Amm2", "property": "electric field gradients and quadrupole couplings", "method": {"name": "r²SCAN", "program": "dft", "known_error": "These runs use's own PAW data, which differ from the ground state's."}, "notes": ["The gradients are for atoms at rest. Vzz is the tensor's principal value of largest size. A coupling is the size of eQVzz/h, for the isotope's tabulated quadrupole moment Q (Stone, IAEA, INDC(NDS)-0833, 2021). A site's number counts its element's sites in the structure's order.", "Spin–orbit coupling is left out, which can move the gradients at and beside Au and In. In our tests it moved some heavy elements' by next to nothing, and Bi's in Bi₂Se₃ by over half."], "caution": "Some of these results are doubtful; see the notes after them.", "values": {"sites": {"Ca1": {"Vzz_1e21_V_per_m2": -4.2, "asymmetry": 0.1, "isotope": "43Ca", "quadrupole_coupling_size_MHz": 4.15, "highest_NQR_line_MHz": 0.888}, "Ca2": {"Vzz_1e21_V_per_m2": 4.82, "asymmetry": 0.39, "isotope": "43Ca", "quadrupole_coupling_size_MHz": 4.76, "highest_NQR_line_MHz": 1.0}, "Ca3": {"Vzz_1e21_V_per_m2": 6.28, "asymmetry": 0.27, "isotope": "43Ca", "quadrupole_coupling_size_MHz": 6.19, "highest_NQR_line_MHz": 1.32}, "Ca4": {"Vzz_1e21_V_per_m2": -3.76, "asymmetry": 0.09, "isotope": "43Ca", "quadrupole_coupling_size_MHz": 3.71, "highest_NQR_line_MHz": 0.794}, "Au": {"Vzz_1e21_V_per_m2": -34.7, "asymmetry": 0.26, "Vzz_axis": "along a", "isotope": "197Au", "quadrupole_coupling_size_MHz": 459, "highest_NQR_line_MHz": 232}, "In": {"Vzz_1e21_V_per_m2": 11.0, "asymmetry": 0.12, "isotope": "115In", "quadrupole_coupling_size_MHz": 205, "highest_NQR_line_MHz": 34.1}, "N1": {"Vzz_1e21_V_per_m2": -1.35, "asymmetry": 0.92, "isotope": "14N", "quadrupole_coupling_size_MHz": 0.668, "highest_NQR_line_MHz": 0.654}, "N2": {"Vzz_1e21_V_per_m2": 1.72, "asymmetry": 0.61, "isotope": "14N", "quadrupole_coupling_size_MHz": 0.848, "highest_NQR_line_MHz": 0.766}}}, "structure": {"cell": {"a": 4.957, "b": 3.532, "c": 19.15}, "sites": [["Ca", "2a", 0, 0, 0], ["Ca", "2a", 0, 0, 0.1682], ["Ca", "2b", 0.5, 0, 0.3961], ["Ca", "2b", 0.5, 0, 0.565], ["Au", "2a", 0, 0, 0.814], ["In", "2b", 0.5, 0, 0.7492], ["N", "2a", 0, 0, 0.5855], ["N", "2b", 0.5, 0, 0.979]], "relaxed_in": "r²SCAN", "starting_structure": "a calculated one from the Open Quantum Materials Database"}, "ground_state": {"method": "r²SCAN", "program": "dft", "energy_above_hull_meV_per_atom": 30, "magnetic_order": "none"}, "notes_on_the_results": {"notes": ["By Löwdin's projections in the DFT code, Au's d orbitals hold 9.73 electrons, and dxy + dx²−y² − (dxz + dyz)/2 − dz² is +0.07, with z along the axis of Vzz. These counts move charge from anions to cations, so they compare only between sites with like neighbours, and to about 0.03 electron. A positive imbalance makes Vzz more positive, but uneven p orbitals, which aren't counted, often outweigh it.", "The gradient at Au is less sure than the known error says. Those of linear gold(I) were 11 to 38% too small, and those of square-planar gold(III) up to 1.9 mm/s off, most of all where the measured one is near zero.", "At Ca1, Ca2, Ca3, Ca4, In, N1 and N2, a coarser mesh of k-points may change the gradient by up to a quarter, or by 0.04 × 10²¹ V/m² where it is small.", "Where the asymmetry is near 1, Vzz's sign and axis say little."]}, "run_times": {"this_property": ["r²SCAN single point with electric field gradients (8 atoms, 2,688 k-points): 3.4 min on 4 vCPUs (Intel Xeon).", "r²SCAN single point with electric field gradients on a coarser k-mesh as a check (8 atoms, 1,188 k-points): 75 s on 4 vCPUs (Intel Xeon).", "r²SCAN single point (8 atoms, 560 k-points): 33 s on 4 vCPUs (AMD EPYC).", "Together these used 21 vCPU-minutes."]}}